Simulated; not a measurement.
{"step": "Hf(cyclo[CCHCHCHCH])CpCl2* → HfCpCl2* + cyclo[CCHCHCHCH]*", "abbreviations": {"Cp": "cyclopentadienyl, C5H5"}, "face": "HfSi(210)", "about": "Part of a network of reactions for the thermal atomic layer deposition of HfSi on itself. The slab was cut from the crystal at rev-vdW-DF2's lattice (a = 6.878, b = 3.778, c = 5.234 Å), and is 6.0 Å thick, with its lowest 42% of atoms held and Si outermost. In rev-vdW-DF2 it had the lowest surface energy of 39 endings of 9 low-index faces that aren't polar, each in its smallest cell, at chemical potentials midway between those of the film's equilibria with its two neighbouring solids. In rev-vdW-DF2's tests of this slab with Cl, CO and an adatom, a finer k-mesh than the energies' moved an energy of adsorption by up to 0.004 eV (0.2%), a wider cell (where the site was the same) by 0.009 eV (0.5%), and more held layers by 0.07 eV (4.1%), where the percentages are of those energies' mean size.", "method": "Plane-wave PAW DFT in our DFT code. rev-vdW-DF2 made the structures and vibrations, from starts that learned potentials proposed, and r²SCAN+rVV10, optB88-vdW and RPBE are single points on those structures. optB88-vdW is close kin to rev-vdW-DF2, so their agreement shows little, and RPBE has no dispersion, so it binds large fragments too weakly. A star marks what is adsorbed. Each fragment is alone in its cell on a clean face, where a film that grows is crowded and rough. Energies are electronic, with no zero-point energy unless they say so. The slab is Hf48Si48, with its lowest 40 atoms held, in a cell of 2.14 nm² by 25 Å, with a dipole correction. Its k-mesh is 2×2 shifted for structures and 2×2 shifted for energies, which are extrapolated from a Gaussian smearing of 0.2 eV. Each energy had a search for lower electronic states. rev-vdW-DF2's also tested for a magnet, and the other methods have spin only where it found one. Wavenumbers are with the slab held still, so by the reduced mass the stretch of a bond to one of its atoms is too low, by up to about half where that atom is much the lighter. Reactants and products are each at their lowest found, and apart, from runs that aren't among those timed here. Atoms count as bonded within 1.22 times the sum of their covalent radii plus 0.1 Å, and hollows of different stacking aren't told apart.", "search": "The learned potential PET-MAD began 32 scans, and refined the lowest, which it also tried at 24 other places. Another learned potential climbed from 32 copies of the lowest tops. DFT tried 3 of the lowest paths, and a lower one may exist. Moves between sites and conformers are taken to be faster than the step. One calculator jumped between all these structures, which is the likely cause of any warning on its trajectory's energy.", "known_errors": ["Against 15 barriers of small molecules on Ru, Rh, Ir and NiAl, derived from measurements (three are those of functionals that match molecular beams, one of them RPBE), the mean absolute error was 0.41 eV (46% of the mean size) in rev-vdW-DF2, 0.50 (55%) in r²SCAN+rVV10, 0.35 (39%) in optB88-vdW and 0.16 (18%) in RPBE. On average rev-vdW-DF2 put the 7 from the gas 0.56 eV (77%) too low, the 5 splittings on the surface 0.29 eV (31%) too low and the 3 recombinations 0.28 eV (22%) too high. In rev-vdW-DF2, 29 differences between them of over 0.2 eV (0.87 on average) were 58% off, and 86% had the right sign. So rev-vdW-DF2 missed our pass mark (0.2 eV and 25%, with differences under 50% off and 85% right in sign). RPBE met it. Trends between faces are barely tested. No measured case had a halogen, a precursor or a large ligand, or was on Mo or a silicide.", "In all 26 whole reactions that were checked against tabulated enthalpies (of metal halides, carbonyls and RuO₄), all four methods put the way from the gaseous precursor to the film too far uphill, by a mean 1.6 to 1.9 eV a molecule (47% to 57% of the mean size). Their spread doesn't show this error, and how it's shared among the steps is unknown.", "A random 162 steps were searched again on PET-MAD alone, about three times as hard and from another seed. In rev-vdW-DF2 its top was over 0.1 eV lower (about 14% of a typical barrier) in 24, and that much higher in 11. Only 10 of the lower ones were converged saddles that lead to the products, and those were at most 0.5 eV lower.", "As a test of the program alone, VASP made r²SCAN+rVV10 single points on the same structures for 1099 steps of smaller fragments without spin. Its barriers differed from our DFT code's by a mean 0.004 eV (0.6% of their mean size), and by at most 0.03."], "outcome": "In DFT a rough band between a minimum of the reactants and one of the products showed no saddle above both, so the top is the highest minimum on it.", "top_above_the_reactants_eV": {"rev-vdW-DF2": 0.62, "r²SCAN+rVV10": 0.63, "optB88-vdW": 0.55, "RPBE": 0.71, "range": "0.16 eV, 25% of their mean size (0.08 eV without RPBE)"}, "reaction_energy_eV": {"rev-vdW-DF2": -0.79, "r²SCAN+rVV10": -0.82, "optB88-vdW": -0.76, "RPBE": -0.77, "range": "0.06 eV, 8% of their mean size (0.06 eV without RPBE)", "signs": "agree"}, "rates": {"about": "By transition-state theory, at kT/h over the highest in free energy of the top and the two sides, with no tunnelling, diffusion or count of equivalent paths. Where two fragments meet, a constant is per site, and is to be multiplied by both coverages. The adsorbate's atoms vibrate harmonically on a rigid slab, with imaginary modes and those under 50 cm⁻¹ raised to that, which understates the entropy of what is loosely bound.", "°C": [200, 300, 400], "forward": {"rev-vdW-DF2_zero_point_change_to_the_top_eV": -0.05, "rev-vdW-DF2_prefactor_over_the_top_at_300_°C_per_s": "2.2e+13", "log10_rate_constant_per_s": {"rev-vdW-DF2": [7.1, 8.3, 9.2], "r²SCAN+rVV10": [7.0, 8.2, 9.1], "optB88-vdW": [7.9, 9.0, 9.7], "RPBE": [6.2, 7.5, 8.5], "range": [1.7, 1.5, 1.2], "range_without_RPBE": [0.9, 0.8, 0.6]}}, "backward": {"rev-vdW-DF2_zero_point_change_to_the_top_eV": -0.06, "rev-vdW-DF2_prefactor_over_the_top_at_300_°C_per_s": "2.4e+13", "log10_rate_constant_per_s": {"rev-vdW-DF2": [-1.2, 1.5, 3.3], "r²SCAN+rVV10": [-1.5, 1.2, 3.1], "optB88-vdW": [0.0, 2.4, 4.2], "RPBE": [-1.9, 0.9, 2.9], "range": [1.9, 1.5, 1.3], "range_without_RPBE": [1.5, 1.2, 1.1]}}}, "in_rev-vdW-DF2": {"apart": {"Hf(cyclo[CCHCHCHCH])CpCl2*": "Hf to 1 Hf and 1 Si; C to 1 Hf and 1 Si; C to 1 Hf (×4); Cl to 1 Hf", "HfCpCl2*": "Hf to 3 Hf and 2 Si; Cl to 1 Hf (×2)", "cyclo[CCHCHCHCH]*": "C to 1 Hf and 1 Si; C to 1 Hf (×3); C to 2 Hf"}, "along_the_path": {"before": {"eV_against_the_top_on_the_structures_mesh": 0.0, "parting_Hf1–C17_Å": 2.57, "bonded": "Hf to 2 Hf and 1 Si; C to 2 Hf and 1 Si; C to 1 Hf (×2); Cl to 1 Hf (×2)"}, "top": {"eV_against_the_top_on_the_structures_mesh": 0.0, "parting_Hf1–C17_Å": 2.57, "bonded": "Hf to 2 Hf and 1 Si; C to 2 Hf and 1 Si; C to 1 Hf (×2); Cl to 1 Hf (×2)"}, "after": {"eV_against_the_top_on_the_structures_mesh": -0.23, "parting_Hf1–C17_Å": 3.9, "bonded": "Hf to 3 Hf and 1 Si; C to 2 Hf and 1 Si; C to 1 Hf (×2); Cl to 1 Hf (×2)"}}, "at_the_top": {"bonds_to_the_slab_Å": {"Hf1–Si(s)": [2.56], "Hf1–Hf(s)": [3.63, 3.77], "C12–Si(s)": [1.93], "C12–Hf(s)": [2.58, 2.7], "C13–Hf(s)": [2.48], "C19–Hf(s)": [2.71], "Cl21–Hf(s)": [2.58], "Cl22–Hf(s)": [2.54]}, "own_bonds_Å": {"Hf1–C2": 2.52, "Hf1–C4": 2.54, "C2–C4": 1.42, "Hf1–C6": 2.55, "C4–C6": 1.42, "Hf1–C8": 2.51, "C6–C8": 1.42, "Hf1–C10": 2.49, "C2–C10": 1.42, "C8–C10": 1.42, "C12–C13": 1.46, "C13–C15": 1.39, "Hf1–C17": 2.57, "C15–C17": 1.43, "C12–C19": 1.43, "C17–C19": 1.45, "Hf1–Cl21": 2.58, "Hf1–Cl22": 2.62}, "bader_charge_e": -1.34, "bader_charges_e": {"Hf1": 1.87, "C2": -0.14, "C4": -0.16, "C6": -0.12, "C8": -0.18, "C10": -0.16, "C12": -0.86, "C13": -0.22, "C15": -0.01, "C17": -0.26, "C19": -0.16, "Cl21": -0.69, "Cl22": -0.69}, "work_function_eV": {"clean": 4.4, "with_it": 3.95}, "d_band_centre_of_the_bonded_atoms_when_clean_eV": 1.39, "largest_move_of_a_slab_atom_Å": 0.26, "wavenumbers_cm-1": "32 44 46 60 79 115 119 133 158 164 199 210 214 220 227 241 257 259 264 279 285 566 588 593 596 618 665 721 786 804 815 823 828 830 833 853 891 905 985 999 1006 1007 1043 1054 1055 1088 1122 1147 1249 1260 1289 1359 1361 1369 1396 1424 1427 2955 2990 3096 3100 3121 3129 3132 3155 3170", "structure_Å": "Hf1 0.00 0.00 2.29; C2 -0.24 -1.45 4.33; H3 -1.24 -1.59 4.73; C4 0.67 -0.43 4.70; H5 0.51 0.33 5.46; C6 1.85 -0.61 3.93; H7 2.75 0.00 3.98; C8 1.66 -1.72 3.06; H9 2.38 -2.11 2.36; C10 0.36 -2.24 3.31; H11 -0.10 -3.09 2.80; C12 -2.58 3.37 1.30; C13 -1.55 4.12 2.00; H14 -1.43 5.22 2.00; C15 -0.94 3.30 2.94; H16 -0.17 3.61 3.65; C17 -1.51 1.99 2.87; H18 -1.63 1.37 3.78; C19 -2.54 2.05 1.86; H20 -3.32 1.30 1.73; Cl21 1.87 1.76 2.15; Cl22 -2.36 -1.14 2.19; Hf(s) 2.49 1.19 -0.28; Hf(s) -2.01 -1.58 -0.28; Si(s) -0.08 0.24 -0.26; Hf(s) -2.41 1.72 -0.83; Hf(s) -1.20 4.77 -0.37; Si(s) -3.95 3.88 0.03"}}, "notes": ["Whatever has over nine atoms other than H is in a wider cell than the rest. Each energy is taken against its own cell's clean slab.", "Another path has a saddle in rev-vdW-DF2, at +0.19 eV from this top."], "doubts": ["Some of these results are doubtful; see the notes after them."], "notes_on_the_results": {"doubts": ["Hf(cyclo[CCHCHCHCH])CpCl2* has a ring that lies on the slab, and holds its Hf by only one carbon, so it's well on the way to splitting."]}, "run_times": ["a search for a fragment's poses with the learned potential PET-MAD (118 atoms): 1,571 s on 16 vCPUs (AMD EPYC).", "a search for a step's saddles with the learned potential PET-MAD (118 atoms): 1,409 s on 16 vCPUs (Intel Xeon).", "rev-vdW-DF2 search for a saddle and its ends in our DFT code, with the learned potential PET-MAD choosing the steps, 2 runs (118 atoms): 2,099 to 7,886 s each on 16 vCPUs (AMD EPYC, Intel Xeon).", "rev-vdW-DF2 relaxation of a slab in our DFT code (96 atoms): 89 s on 16 vCPUs (AMD EPYC).", "rev-vdW-DF2 single point on a slab in our DFT code, with a search for lower electronic states, 3 runs (96 to 118 atoms): 130 to 434 s each on 16 vCPUs (AMD EPYC, Intel Xeon).", "r²SCAN+rVV10 single point on a slab in our DFT code, with a search for lower electronic states, 2 runs (96 to 118 atoms): 327 to 332 s each on 16 vCPUs (Intel Xeon).", "optB88-vdW single point on a slab in our DFT code, with a search for lower electronic states, 2 runs (96 to 118 atoms): 117 to 138 s each on 16 vCPUs (AMD EPYC, Intel Xeon).", "RPBE single point on a slab in our DFT code, with a search for lower electronic states, 2 runs (96 to 118 atoms): 66 to 106 s each on 16 vCPUs (AMD EPYC).", "searches for saddles and their ends with a learned potential, and not DFT (118 atoms): 19 s on one shared H100.", "rev-vdW-DF2 force constants of an adsorbate by finite differences in our DFT code, 4 runs (118 atoms): 2,118 to 3,876 s each on 16 vCPUs (Intel Xeon)."]}